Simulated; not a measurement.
{"formula": "Zr3Pd2Ga4", "space_group": "C2/m", "property": "plasma frequency and Fermi velocity", "method": {"name": "r²SCAN", "program": "The DFT code and BoltzTraP2 26.3.1", "known_error": "In our tests on 28 metals, its plasma frequencies missed the measured ones by 13% in the median and were mostly too high, most of all in the magnets Fe and FeSn, at 1.7 and 2.6 times the measured."}, "notes": ["BoltzTraP2 interpolated the bands from 2664 irreducible k-points. The sums over the Fermi surface are at 300 K, without spin–orbit coupling. The plasma frequency is Drude's, unscreened. All electrons are taken to have one mean free path λ, which isn't calculated. Correlations that make electrons heavier are left out."], "values": {"plasma_frequency_eV": 2.9, "rms_fermi_velocity_1e5_m_per_s": 3.02, "resistivity_times_mean_free_path_1e-16_ohm_m2": 19.4, "lowest_plasma_frequency_eV": 2.34, "highest_plasma_frequency_eV": 3.76, "resistivity_times_mean_free_path_along_best_axis_1e-16_ohm_m2": 11.6, "resistivity_times_mean_free_path_along_worst_axis_1e-16_ohm_m2": 30.9}, "structure": {"cell": {"a": 9.766, "b": 4.409, "c": 8.31, "beta": 119.09}, "sites": [["Zr", "2a", 0, 0, 0], ["Zr", "4i", 0.339, 0, 0.3262], ["Pd", "4i", 0.3877, 0, 0.7227], ["Ga", "4i", 0.0823, 0, 0.4131], ["Ga", "4i", 0.2987, 0, 0.9631]], "relaxed_in": "r²SCAN", "starting_structure": "a calculated one from the Alexandria database"}, "ground_state": {"method": "r²SCAN", "program": "dft", "energy_above_hull_meV_per_atom": 50, "magnetic_order": "none"}, "notes_on_the_results": {"notes": ["The plasma frequency is 3.76 eV at 17° from the normal to the bc plane, 2.37 at 17° from c and 2.34 along b, with a root mean square of 2.90. On their own k-mesh, these sums have 0.62 states per eV and atom at the Fermi level.", "The resistivity times λ is 11.6 × 10⁻¹⁶ Ω m² at 16° from the normal to the bc plane, 27.8 along b and 30.9 at 16° from c, with a harmonic mean of 19.4."]}, "run_times": {"this_property": ["r²SCAN single point with band energies, 8 runs (9 atoms, 288 k-points): from 11 s (bands at 134 k-points) to 32 s (bands at 1,332 k-points) on 16 vCPUs (AMD EPYC), summing to 2.7 min.", "BoltzTraP2, band interpolation and Boltzmann transport, 4 runs (9 atoms): from 3 s (5 bands, 134 irreducible k-points) to 35 s (6 bands, 2,664 irreducible k-points) on 4 vCPUs (AMD EPYC), summing to 47 s.", "Together these used 46 vCPU-minutes."]}}